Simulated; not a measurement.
{"formula": "LiGdOS", "space_group": "P4/nmm", "property": "orbital make-up of the electronic states", "method": {"name": "r²SCAN, with Löwdin's projections of the states", "program": "our DFT code", "known_error": "In our tests on 61 crystals, our DFT code and VASP agreed within 0.05 eV on a centre and 1 point on a share nine times in ten, but another choice of orbitals often changes a share by 10 to 60% of itself, and typically moves a centre by 0.1 eV, or by 0.3 for an early metal's d and 0.7 for a metal's p."}, "notes": ["Our DFT code projects the states on free atoms' orbitals, made orthogonal by Löwdin's method, and our own script averages over energy, so counts and shares are approximate.", "A shell's centre is the mean energy of the middle 80% of its filled states, over all its element's atoms, and its marks are the means around their 10% and 90% points. Its count includes its share of the bonds, so a formally empty shell has one too.", "What a shell has below the lowest energy that is counted, as in the 2s bands of N, O and F, is left out, so its count can be short.", "r²SCAN puts Gd's filled 4f states about 3 eV too high, and its empty ones too low.", "Energies are from the valence-band top, and states are counted down to −12 eV. A shell may have gaps between its marks, so its centre is a mean and needn't be a level. Weight in a distant band can pull a mark far out, and the centre too.", "The shares of the highest filled and the lowest empty state are means over any states that are degenerate with them. Those within 0.3 eV can differ, since a flatter band nearby can outweigh that state.", "The rest of the states lies in shells that aren't named, such as most elements' outer s, or in no orbital, as between the atoms. At the lowest empty state it is so large that the named shells are a poor description. Most metals' empty p shells aren't projected on, so their neighbours' counts and shares take in part of that weight.", "The d shell of Gd is wide enough to take in part of the neighbours' states, so its weight in the filled states can be too high.", "These states are calculated without spin–orbit coupling, which would split Gd 4f.", "The remaining notes are on the crystal's structure and ground state.", "The gap in r²SCAN is typically 20 to 30% too narrow, by our tests.", "r²SCAN can choose the wrong magnetic order, or give one to a crystal that really has none."], "values": {"filled_shells": {"Gd 5d": {"electrons_per_atom": 1.4, "centre_eV": -2.71, "lower_mark_eV": -6.0, "upper_mark_eV": -1.2}, "Gd 4f": {"electrons_per_atom": 7.1, "centre_eV": -2.97, "lower_mark_eV": -3.4, "upper_mark_eV": -2.3}, "O 2p": {"electrons_per_atom": 4.8, "centre_eV": -2.36, "lower_mark_eV": -3.6, "upper_mark_eV": -0.9}, "S 3p": {"electrons_per_atom": 5.1, "centre_eV": -1.34, "lower_mark_eV": -2.7, "upper_mark_eV": -0.4}}, "shares_within_0.3_eV_of_the_valence_band_top_percent": {"S 3p": 82, "O 2p": 13, "Gd 5d": 2, "Gd 4f": 1, "the rest": 2}, "shares_within_0.3_eV_of_the_conduction_band_bottom_percent": {"Gd 5d": 45, "Gd 4f": 14, "O 2p": 3, "S 3p": 1, "the rest": 36}, "shares_of_the_highest_filled_state_percent": {"S 3p": 79, "O 2p": 18, "Gd 4f": 1, "the rest": 2}, "shares_of_the_lowest_empty_state_percent": {"Gd 5d": 33, "Gd 4f": 5, "O 2p": 4, "the rest": 58}}, "structure": {"origin_choice": 2, "cell": {"a": 3.863, "c": 8.596}, "sites": [["Li", "2a", 0.75, 0.25, 0], ["Gd", "2c", 0.25, 0.25, 0.3642], ["O", "2b", 0.75, 0.25, 0.5], ["S", "2c", 0.25, 0.25, 0.83]], "relaxed_in": "r²SCAN", "starting_structure": "a calculated one from the Open Quantum Materials Database"}, "ground_state": {"method": "r²SCAN", "program": "our DFT code", "energy_above_hull_meV_per_atom": 41, "magnetic_order": "antiferromagnetic"}, "run_times": {"this_property": ["Our DFT code, r²SCAN single point with density of states (8 atoms, 147 k-points, 1,372-point k-mesh for the density of states, spin-polarised): 17 s on 16 vCPUs (Intel Xeon)."]}}